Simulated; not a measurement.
{"formula": "Rb2UB2O7", "space_group": "C2/c", "property": "relaxed structure and formation energy", "method": {"name": "r²SCAN", "program": "dft", "known_error": "On compounds of Pa to Cm in our tests, with or without rVV10, it missed over 50 measured formation enthalpies by 0.07 to 0.08 eV per atom and 147 volumes by 2.2% on average. Its competing phases and elements may have used any of our builds. Put on one zero, their energies agreed within 0.13 meV per atom in nine of ten, but about one magnetic run in fifty ended in another state."}, "notes": ["A learned potential took the relaxation's first steps, and DFT finished it. No distortion of lower symmetry was looked for, except any that an order of spins or orbitals brings, so the crystal may be unstable against one.", "The values with spin–orbit coupling rest on a further run, with no atom moved. All the others leave it out. With Pa to Cm we haven't tested the coupling's effect on the formation energy against measurement, and it can differ much between functionals and between programs.", "The hull is built from a list of measured and predicted phases of these elements, in the same method. Most of those were relaxed by a learned potential and then loosely by DFT, which in a few left the potential's cell as it was.", "In our tests the cohesive energies of Th to Cm missed by up to 1 eV per atom.", "A label such as O1 counts that element's sites, in the structure's order.", "The formation energy is relative to bcc Rb, α-U, α-rhombohedral B and O₂ molecules.", "Our list of phases has no other structure of this formula, so none was compared.", "Uranium has no stable isotope, so this crystal is radioactive.", "Where empty 5f levels set the gap, that in r²SCAN can be far narrower than a hybrid functional's, and we haven't tested it against measurement.", "With spin–orbit coupling a gap in r²SCAN is usually too narrow, so it needn't be nearer the real one than the gap without."], "structure": {"cell": {"a": 12.62, "b": 5.249, "c": 12.735, "beta": 114.55}, "sites": [["Rb", "8f", 0.1034, 0.2202, 0.6548], ["U", "4c", 0.25, 0.25, 0], ["B", "8f", 0.0815, 0.2541, 0.3553], ["O", "4e", 0, 0.1574, 0.25], ["O", "8f", 0.1119, 0.4969, 0.8683], ["O", "8f", 0.1265, 0.0778, 0.4416], ["O", "8f", 0.1952, 0.3149, 0.111]], "relaxed_in": "r²SCAN", "before_relaxation": {"source": "a guess, made by putting other elements into another crystal's structure, and relaxing or resizing it with learned potentials", "space_group": "C2/c", "cell": {"a": 12.86, "b": 5.217, "c": 12.8, "beta": 115.74}, "sites": [["Rb", "8f", 0.1002, 0.2237, 0.6549], ["U", "4c", 0.25, 0.25, 0], ["B", "8f", 0.0819, 0.2538, 0.3558], ["O", "4e", 0, 0.1539, 0.25], ["O", "8f", 0.1111, 0.4948, 0.867], ["O", "8f", 0.1277, 0.0799, 0.4442], ["O", "8f", 0.1989, 0.3218, 0.112]]}}, "values": {"formation_energy_eV_per_atom": -2.793, "energy_above_hull_meV_per_atom": 0, "cohesive_energy_eV_per_atom": 6.06, "band_gap_eV": 2.55, "gap_is_direct": true, "least_direct_gap_eV": 2.55, "density_g_per_cm3": 4.7, "volume_Å3_per_atom": 15.98, "magnetic_order": "none", "formation_energy_with_spin_orbit_eV_per_atom": -2.808, "band_gap_with_spin_orbit_eV": 2.36, "least_direct_gap_with_spin_orbit_eV": 2.36, "dimensions_of_bonding": 3, "is_polar": false, "nearest_neighbours_Å": {"B–O": 1.35, "U–O": 1.84, "Rb–O": 2.85}, "neighbours": {"Rb": "8 O at 2.85 to 3.17 Å", "U": "6 O (2 at 1.84, 2 at 2.23 and 2 at 2.26 Å, the nearest two 180° apart) [UO₆ octahedron, uneven bonds]", "B": "3 O (1 at 1.35, 1 at 1.37 and 1 at 1.40 Å)", "O1": "2 B at 1.40 Å (138° apart) and 2 Rb at 2.90 Å", "O2 and O3": "1 B at 1.35 to 1.37 Å, 1 U at 2.23 to 2.26 Å and 2 Rb at 2.94 to 3.07 Å", "O4": "1 U at 1.84 Å and 3 Rb (1 at 2.85, 1 at 3.01 and 1 at 3.17 Å)"}, "shortest_distances_of_other_pairs_Å": {"Rb–B": 3.38}, "lowest_mixture_of_other_formulas": [{"formula": "Rb2B4O7", "space_group": "P-1", "share_of_atoms": 0.542, "formation_energy_eV_per_atom": -2.558, "structure_is_from": "the Materials Project"}, {"formula": "Rb2U2O7", "space_group": "Imma", "share_of_atoms": 0.458, "formation_energy_eV_per_atom": -3.064, "structure_is_by_analogy": true}], "energy_above_that_mixture_meV_per_atom": -3}, "notes_on_the_results": {"notes": ["Through its 6 O, U shares corners with 4 B. Through its 3 O, B shares corners with 2 U and 1 B (B–O–B 138°). That count leaves out Rb.", "The Rb₂U₂O₇ in the mixture lies 12 meV per atom below a measured form, which is in space group P2_1/c (COD 1529012).", "The relaxed crystal is itself among the listed phases, one built by analogy with a form of K₂UB₂O₇.", "No moments survive from a start with parallel spins.", "The band gap is direct, at Γ. The conduction bands are as low at the zone-boundary point k = (0.5, 0.5, −0.5), to within 0.01 eV. Here k is in the reciprocal axes of the conventional cell."]}, "run_times": {"relaxation_and_ground_state": ["The learned potential PET-OMat, first guess at the structure, which DFT may not use (24 atoms): 12 s on 4 vCPUs (AMD EPYC).", "r²SCAN single point, 2 runs (24 atoms): 11 s (30 k-points, spin-polarised) and 14 s (120 k-points) on 16 vCPUs (Intel Xeon).", "r²SCAN single point (24 atoms, 25 k-points): 21 s on 4 vCPUs (Intel Xeon).", "r²SCAN relaxation (24 atoms, 30 k-points, 8 steps): 51 s on 16 vCPUs (Intel Xeon).", "r²SCAN single point with band energies (24 atoms, 30 k-points, bands at 61 k-points): 23 s on 16 vCPUs (Intel Xeon).", "r²SCAN single point with band energies (24 atoms, 30 k-points, bands at 12 k-points): 25 s on 4 vCPUs (Intel Xeon).", "r²SCAN+SOC single point with band energies, 2 runs (24 atoms, 25 k-points): 29 s (with a search for the band edges over many further k-points) and 31 s (bands at 10 k-points) on 16 vCPUs (Intel Xeon).", "Together these used 46 vCPU-minutes."]}}